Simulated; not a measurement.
{"formula": "Tl2TeI8", "space_group": "C2/m", "property": "electric field gradients and quadrupole couplings", "method": {"name": "r²SCAN+rVV10", "program": "dft", "known_error": "In our tests on 74 crystals, 83 quadrupole couplings of various elements lay typically 10% from the measured ones, and within 25% four times in five, though small ones can be far off."}, "notes": ["The gradients are for atoms at rest. Vzz is the tensor's principal value of largest size. A coupling is the size of eQVzz/h, for the isotope's tabulated quadrupole moment Q (Stone, IAEA, INDC(NDS)-0833, 2021). A site's number counts its element's sites in the structure's order.", "Spin–orbit coupling is left out, which can move the gradients at and beside Tl, Te and I. In our tests it moved some heavy elements' by next to nothing, and Bi's in Bi₂Se₃ by over half.", "We haven't compared a gradient at Tl with measurement, so the known error doesn't cover it.", "The remaining notes are on the crystal's structure and ground state.", "Without spin–orbit coupling, the gap in r²SCAN+rVV10 of a halide of Tl or Pb is typically about 10% too narrow.", "With spin–orbit coupling a gap in r²SCAN+rVV10 is usually too narrow, so it needn't be nearer the real one than the gap without."], "caution": "Some of these results are doubtful; see the notes after them.", "values": {"sites": {"Tl": {"Vzz_1e21_V_per_m2": -16.6, "asymmetry": 0.16}, "Te": {"Vzz_1e21_V_per_m2": 1.15, "asymmetry": 0.42}, "I1": {"Vzz_1e21_V_per_m2": 50.4, "asymmetry": 0.9, "Vzz_axis": "towards a neighbouring Te", "isotope": "127I", "quadrupole_coupling_size_MHz": 839, "highest_NQR_line_MHz": 225}, "I2": {"Vzz_1e21_V_per_m2": 113, "asymmetry": 0.15, "Vzz_axis": "along its bonds to I and Tl", "isotope": "127I", "quadrupole_coupling_size_MHz": 1882, "highest_NQR_line_MHz": 562}, "I3": {"Vzz_1e21_V_per_m2": 59.7, "asymmetry": 0.11, "Vzz_axis": "towards a neighbouring Te", "isotope": "127I", "quadrupole_coupling_size_MHz": 994, "highest_NQR_line_MHz": 297}}}, "structure": {"cell": {"a": 12.602, "b": 10.356, "c": 7.309, "beta": 95.25}, "sites": [["Tl", "4i", 0.3233, 0, 1.0062], ["Te", "2a", 0, 0, 0], ["I", "4i", 0.1666, 0, 0.3162], ["I", "4i", 0.4379, 0, 0.6534], ["I", "8j", 0.1219, 0.1937, 0.8082]], "relaxed_in": "r²SCAN+rVV10", "starting_structure": "a calculated one from the Alexandria database"}, "ground_state": {"method": "r²SCAN+rVV10", "program": "dft", "energy_above_hull_meV_per_atom": 84, "magnetic_order": "none"}, "notes_on_the_results": {"notes": ["By Löwdin's projections, I1's p orbital along the axis of Vzz holds 1.49 electrons, and the two across it 1.82 each on average; I2's p orbital along the axis of Vzz holds 1.20 electrons, and the two across it 1.92 each on average; I3's p orbital along the axis of Vzz holds 1.47 electrons, and the two across it 1.86 each on average. These counts move charge from anions to cations, so they compare only between sites with like neighbours, and to about 0.03 electron. In our tests such counts followed large changes of a gradient, but not always those of about 10%.", "Where the asymmetry is near 1, Vzz's sign and axis say little."]}, "run_times": {"this_property": ["r²SCAN+rVV10 single point with electric field gradients (11 atoms, 80 k-points): 12 s on 16 vCPUs (Intel Xeon).", "r²SCAN+rVV10 single point (11 atoms, 80 k-points): 43 s on 16 vCPUs (Intel Xeon).", "Together these used 15 vCPU-minutes."]}}